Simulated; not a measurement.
{"formula": "C26H16N8O2", "space_group": "P-1", "property": "refractive index and optical absorption", "method": {"name": "r²SCAN+rVV10 by independent particles, moved to HSE06's gap, without excitons, local fields, phonons or spin–orbit coupling", "program": "dft", "known_error": "In our tests on three crystals of molecules or rare-gas atoms the refractive index was 6 to 9% too high, partly because their relaxed cells are denser than the measured ones."}, "notes": ["The onsets rest on HSE06's gap, which is too narrow in such crystals, and leave out excitons, which lower a real edge and so take back much of that error, or reverse it. In our two tests, that gap lay 0.3 and 0.4 eV above the measured edge of absorption.", "Coordinates of k are in the reciprocal axes of the conventional cell."], "caution": "The crystal's structure or ground state is in some doubt; see the notes after the results.", "structure": {"cell": {"a": 7.542, "b": 8.562, "c": 9.505, "alpha": 74.49, "beta": 80.13, "gamma": 61.67}, "sites": [["C", "2i", 0.0292, 0.2635, 0.1115], ["C", "2i", 0.0601, 0.939, 0.2186], ["C", "2i", 0.0804, 0.0947, 0.2127], ["C", "2i", 0.1307, 0.7975, 0.3382], ["C", "2i", 0.1717, 0.1058, 0.3254], ["C", "2i", 0.2238, 0.8092, 0.4492], ["C", "2i", 0.2474, 0.9608, 0.4451], ["C", "2i", 0.3054, 0.3461, 0.6555], ["C", "2i", 0.395, 0.3198, 0.7843], ["C", "2i", 0.4113, 0.0167, 0.8749], ["C", "2i", 0.4368, 0.4615, 0.7928], ["C", "2i", 0.4472, 0.1606, 0.8916], ["C", "2i", 0.4613, 0.8621, 0.9794], ["H", "2i", -0.0054, 0.9281, 0.131], ["H", "2i", 0.0713, 0.5642, 0.0696], ["H", "2i", 0.1174, 0.6746, 0.3476], ["H", "2i", 0.2027, 0.3306, 0.352], ["H", "2i", 0.2794, 0.6952, 0.5411], ["H", "2i", 0.3195, 0.9669, 0.5314], ["H", "2i", 0.3433, 0.0326, 0.7771], ["H", "2i", 0.4344, 0.7538, 0.965], ["O", "2i", 0.0573, 0.6883, 0.0132], ["N", "2i", 0.0808, 0.3685, 0.1588], ["N", "2i", 0.1703, 0.2706, 0.2883], ["N", "2i", 0.2353, 0.3675, 0.5485], ["N", "2i", 0.4711, 0.5793, 0.7943]], "relaxed_in": "r²SCAN+rVV10", "starting_structure": "a measured one from the Crystallography Open Database"}, "values": {"refractive_index_at_long_wavelengths": 2.22, "electronic_permittivity": 5.19, "refractive_index_at_589_nm": 2.13, "refractive_index_at_589_nm_by_polarisation": {"at 41° from c": 1.32, "at 34° from a": 2.02, "at 42° from b": 3.32}, "birefringence_at_long_wavelengths": 1.178, "birefringence_at_589_nm": 2.0, "abbe_number": null, "onset_of_direct_absorption_at_1_per_μm_eV": 0.92, "onset_above_band_gap_eV": 0.06, "onset_of_direct_absorption_at_10_per_μm_eV": 1.04, "direct_absorption_at_589_nm_per_μm": 23, "efficiency_of_an_ideal_solar_cell_0.5_μm_thick_by_direct_absorption_percent": 16.6}, "ground_state": {"method": "r²SCAN+rVV10", "program": "dft", "energy_above_hull_meV_per_atom": 307, "magnetic_order": "none"}, "notes_on_the_results": {"notes": ["Every transition is moved up by 0.57 eV, which makes the least direct gap 0.92 eV, as in HSE06. The band gap in HSE06 is 0.86 eV, and without phonons nothing is absorbed between the two.", "The transition across r²SCAN+rVV10's least direct gap, at the zone-boundary point k = (0, 0.5, 0.5), is forbidden or nearly so: its Kane energy 2|p|²/m is under 0.01 eV. The first transition at that point whose mean Kane energy is 1 eV or more lies 1.18 eV higher.", "The polarisations' onsets lie close together: their spread, from where one reaches 1 per μm to where all do, is 0.06 eV.", "Up to 8 eV, the mean ε₂, smoothed by 0.1 eV, has 5 peaks, of which the lowest in energy and the most prominent are 4.0 at 1.1 eV, 6.8 at 2.0 eV, 1.8 at 4.0 eV and 4.2 at 5.2 eV.", "Light of 589 nm lies above the direct gap, so the index there is the real part of a complex one, which we haven't tested and which can change fast with the wavelength. The mean index doesn't rise from 656 nm to 486, where it is 3.24 and 1.65, so it has no Abbe number.", "The mean indices, the absorption, its onsets and the efficiency are from n and k averaged over the three principal polarisations, whose permittivities are the eigenvalues of the complex tensor. The electronic permittivity is the mean of those eigenvalues in the static limit, and so needn't be the mean index squared. At 589 nm the three polarisations have indices of 1.13, 2.04 and 3.21, and coefficients 4πk/λ of 21, 0.36 and 48 per μm. The principal polarisations aren't all linear here, so their indices differ from those of linear ones, which give the birefringence. Where the polarisations differ much, a real film or powder can be far from their mean, depending on its grains' size and orientation.", "Sunlight (AM1.5G) offers 52.2 mA/cm² above the band gap of 0.86 eV, of which a film 500 nm thick on a mirror, with no reflection at its front, absorbs 32.2 by direct transitions. With only the radiative loss of a perfect absorber with that gap, a film's efficiency would be 16.6%. That is as uncertain as the absorption near the edge.", "At photon energies where a polarisation has a negative ε₁ and an ε₂ under 0.05, it reflects light and hardly absorbs it, so its k counts as zero in the absorption, the onsets and the efficiency.", "The shift exceeds the gap that it corrects, so the strength of the absorption near the edge is uncertain. Local fields, which are strong in a molecule or a molecular ion, would lower the index most along its bonds, and can halve the birefringence, though they hardly changed a carbonate's.", "The remaining notes are on the crystal's structure and ground state.", "Its volume ends 7% smaller than in the measured structure from which it began. The calculation leaves out thermal and zero-point expansion.", "In r²SCAN+rVV10, a gap as narrow as this crystal's is often half the real one, or less."]}, "run_times": {"this_property": ["HSE06 single point with band energies (52 atoms, 24 k-points, bands at 4 k-points): 41 s on 32 vCPUs (Intel Xeon).", "r²SCAN+rVV10 single point with independent-particle optics (52 atoms, 75 k-points, 212 bands, k·p interpolation between the k-points): 2.2 min on 16 vCPUs (Intel Xeon).", "r²SCAN+rVV10 single point with independent-particle optics (52 atoms, 75 k-points, 1 k-point for the optics, 58 empty bands): 42 s on 16 vCPUs (Intel Xeon).", "Together these used 68 vCPU-minutes."]}}